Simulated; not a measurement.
{"formula": "Gd4NiO4Se4", "space_group": "C2/m", "property": "Bader charges", "method": {"name": "r²SCAN, with Bader's analysis of the density", "program": "our DFT code", "known_error": "In our tests on over 100 crystals, our DFT code's and VASP's mean charges of an element differed by 0.01 e in the median, and by about 0.3 e at most, in perchlorates, where our DFT code's match a calculation with all the electrons."}, "notes": ["Sites are numbered by element in the order of the structure's list, and are given only where an element's atoms differ by 0.05 e or more.", "A Bader charge is not an oxidation state: in a salt it's usually smaller, and in an alloy it also counts how the atoms share the space.", "Our own script averages the atoms' charges, and gives any maximum of the density on a bond between two like atoms of a non-metal or metalloid to those atoms.", "The remaining notes are on the crystal's structure and ground state.", "r²SCAN can choose the wrong magnetic order, or give one to a crystal that really has none."], "caution": "The crystal's structure or ground state is in some doubt; see the notes after the results.", "structure": {"cell": {"a": 13.308, "b": 3.857, "c": 11.651, "beta": 125.49}, "sites": [["Gd", "4i", 0.2188, 0, 0.3526], ["Gd", "4i", 0.447, 0, 0.2096], ["Ni", "2a", 0, 0, 0], ["O", "4i", 0.012, 0, 0.1812], ["O", "4i", 0.3456, 0, 0.6011], ["Se", "4i", 0.0928, 0, 0.6182], ["Se", "4i", 0.3312, 0, 0.903]], "relaxed_in": "r²SCAN", "starting_structure": "a calculated one from the Open Quantum Materials Database"}, "values": {"mean_charges_e": {"Gd": 2.04, "Ni": 0.94, "O": -1.35, "Se": -0.93}, "charges_of_unlike_sites_e": {"Se1": -0.76, "Se2": -1.09}, "mean_basin_volumes_Å3": {"Gd": 15.9, "Ni": 10.9, "O": 13.3, "Se": 29.0}}, "ground_state": {"method": "r²SCAN", "program": "our DFT code", "energy_above_hull_meV_per_atom": 96, "magnetic_order": "antiferromagnetic"}, "notes_on_the_results": {"notes": ["The remaining notes are on the crystal's structure and ground state.", "Without a U, the gap in r²SCAN of a compound with moments on an open d shell can be several times too narrow."]}, "run_times": {"this_property": ["Our DFT code, r²SCAN single point with Bader charges (26 atoms, 80 k-points, spin-polarised): 53 s on 16 vCPUs (Intel Xeon)."]}}